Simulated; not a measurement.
{"formula": "KFePuS3", "space_group": "P2_1/m", "property": "Bader charges", "method": {"name": "r²SCAN+rVV10, with Bader's analysis of the density", "program": "our DFT code", "known_error": "In our tests on over 100 crystals, our DFT code's and VASP's mean charges of an element differed by 0.01 e in the median, and by about 0.3 e at most, in perchlorates, where our DFT code's match a calculation with all the electrons."}, "notes": ["Sites are numbered by element in the order of the structure's list, and are given only where an element's atoms differ by 0.05 e or more.", "A Bader charge is not an oxidation state: in a salt it's usually smaller, and in an alloy it also counts how the atoms share the space.", "Our own script averages the atoms' charges, and gives any maximum of the density on a bond between two like atoms of a non-metal or metalloid to those atoms.", "The values leave out spin–orbit coupling.", "The remaining notes are on the crystal's structure and ground state.", "A partly filled 5f shell has several states in r²SCAN, and a calculation can end in one that is up to 0.1 eV per atom above the lowest, with another gap and another ranking of the magnetic orders.", "r²SCAN puts the filled 5f levels of plutonium too high and the empty ones too low, so the real gap may be much wider than r²SCAN's.", "r²SCAN+rVV10 can choose the wrong magnetic order, or give one to a crystal that really has none."], "caution": "The crystal's structure or ground state is in some doubt; see the notes after the results.", "structure": {"cell": {"a": 8.825, "b": 3.96, "c": 9.051, "beta": 105.32}, "sites": [["K", "2e", 0.1919, 0.25, 0.2222], ["Fe", "2e", 0.0715, 0.25, 0.5872], ["Pu", "2e", 0.6649, 0.25, 0.1606], ["S", "2e", 0.1164, 0.25, 0.847], ["S", "2e", 0.5518, 0.25, 0.8448], ["S", "2e", 0.8015, 0.25, 0.4798]], "relaxed_in": "r²SCAN+rVV10", "starting_structure": "a calculated one from the Alexandria database"}, "values": {"mean_charges_e": {"K": 0.83, "Fe": 0.9, "Pu": 1.82, "S": -1.18}, "charges_of_unlike_sites_e": {"S1": -1.19, "S2": -1.23, "S3": -1.12}, "mean_basin_volumes_Å3": {"K": 20.9, "Fe": 12.5, "Pu": 20.0, "S": 31.4}}, "ground_state": {"method": "r²SCAN+rVV10", "program": "our DFT code", "energy_above_hull_meV_per_atom": 42, "magnetic_order": "antiferromagnetic", "kind_of_order_is_decided_in_this_method": false}, "notes_on_the_results": {"notes": ["The basins leave out 3% of the cell, where the density is under 0.001 electrons per bohr³.", "The remaining notes are on the crystal's structure and ground state.", "The ground state's moments on plutonium are the spins alone, without the orbital moments that spin–orbit coupling brings. The real moments on plutonium, and their order, may be quite different, or they may vanish.", "The magnetic order is undecided, since the lowest states are too close to rank with confidence."]}, "run_times": {"this_property": ["Our DFT code, r²SCAN+rVV10 single point with Bader charges (24 atoms, 144 k-points, spin-polarised): 1.7 min on 16 vCPUs (AMD EPYC)."]}}